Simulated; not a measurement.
{"formula": "SiS2", "space_group": "P2_1/c", "property": "point defect", "of": {"defect": "F on S's site", "site": ["S", "4e", 0.2521, 0.1412, 0.4903]}, "method": {"name": "DD-RSH-CAM supercell at one k-point, with the atoms held where r²SCAN+rVV10 left them after a search in PBEsol, and corrected for its size", "program": "VASP 6.6.1, with our DFT code for the band gap and the permittivities, and pydefect 0.10.1 for the correction", "known_error": "Seventeen donors' levels were 0.19 eV from measured ones on average, but the six deeper than 0.1 eV were 0.4 off and the worst 1.7."}, "notes": ["Charges from +1 to −1 were calculated, in a supercell of 48 atoms whose images lie 10.8 Å apart. There, at one mean-value k-point, away from Γ, VASP relaxed eleven defect structures with PBEsol, and then, with r²SCAN+rVV10, the best at each charge that the defect held. A relaxation stops, often at its first step in the second functional, once it is predicted to gain under 4 meV more in the first or 8 meV in the second, and that gain is counted. One that runs out of steps may have up to 50 meV left. The size correction (after Kumagai and Oba) uses a static permittivity of 4.1 to 6.7 by axis. Of two sites it is on the one that is lowest at a charge of +1, by 0.11 eV in PBEsol. Its other charges were started only there, and on another site its levels may differ.", "Only the nearest neighbours are listed, so longer bonds may be left out.", "The remaining notes are on the crystal's structure and ground state.", "The gap in r²SCAN+rVV10 is typically 20 to 30% too narrow, by our tests."], "caution": "Some of these results are doubtful; see the notes after them.", "structure": {"cell": {"a": 6.192, "b": 7.814, "c": 5.843, "beta": 103.78}, "sites": [["Si", "4e", 0.1223, 0.1352, 0.1171], ["S", "4e", 0.2286, 0.6065, 0.5115], ["S", "4e", 0.2521, 0.1412, 0.4903]], "relaxed_in": "r²SCAN+rVV10", "starting_structure": "a calculated one from the Materials Project"}, "values": {"host_band_gap_eV": 4.95, "stable_charges": [1, 0, -1], "transition_levels": [{"charges": "+1/0", "above_valence_band_eV": 2.66, "below_conduction_band_eV": 2.29}, {"charges": "0/-1", "above_valence_band_eV": 3.14, "below_conduction_band_eV": 1.81}]}, "ground_state": {"method": "r²SCAN+rVV10", "program": "our DFT code", "energy_above_hull_meV_per_atom": 0, "magnetic_order": "none"}, "notes_on_the_results": {"notes": ["VASP then ran DD-RSH-CAM on three of the defect's structures and on the perfect cell, with the atoms held. Those are the states that were stable in r²SCAN or might become so, and the hybrid hasn't tested any other charge. The valence-band top is the perfect cell's highest level, moved by r²SCAN's step from its k-point to the true top, and the gap of 5.0 eV is DD-RSH-CAM's by our DFT code. DD-RSH-CAM's share of exact exchange falls from 100% at short range to 23% at long range, which is the inverse of the crystal's electronic permittivity, and is half way between at 0.4 Å.", "As the Fermi level rises through the gap, the defect's charge goes from +1 to 0, then −1. (+1/0) lies 2.66 eV above the valence-band top and 2.29 eV below the conduction-band bottom. (0/−1) lies 3.14 eV above the valence-band top and 1.81 eV below the conduction-band bottom.", "Counting from the valence-band top, the study from r²SCAN+rVV10's energies, in HSE06's gap of 4.1 eV, has (+1/0) at 2.12 eV; (0/−1) at 2.55 eV. That puts (+1/0) 1.97 eV and (0/−1) 1.54 eV below HSE06's conduction-band bottom.", "At a charge of +1, it has 2 Si at 1.84 Å, where S had 2 Si at 2.13 Å, and lies 0.8 Å off the site. At a charge of 0, with one unpaired electron and 52% of the atoms' spin on one Si, it has 1 Si at 1.61 Å, where S had 2 Si at 2.13 Å (of which 1 Si is now 2.79 Å away), and lies 0.7 Å off the site. At a charge of −1, it has 1 Si at 1.68 Å, where S had 2 Si at 2.13 Å (of which 1 Si is now 2.74 Å away), and lies 1.6 Å off the site.", "At a charge of 0, DD-RSH-CAM leaves a force of 1.3 eV/Å, net of any in the perfect cell, on an atom, so that state might gain up to some tenths of an eV by relaxing."]}, "run_times": {"this_property": ["Our DFT code, r²SCAN DFPT permittivity and Born charges with their ground state (12 atoms, 36 k-points, further k-points of its own for the field's response): 23 s on 4 vCPUs (AMD EPYC 9R45).", "Our DFT code, RPA@r²SCAN dielectric matrix at one q-point with its ground state (12 atoms, 3 k-points, 1,146 empty bands, 150 eV screening cutoff): 27 s on 16 vCPUs (Intel Xeon).", "Our DFT code, DD-RSH-CAM single point (12 atoms, 20 k-points): 23 s on 16 vCPUs (AMD EPYC).", "Our DFT code, DD-RSH-CAM's screened stand-in single point with band energies (12 atoms, 20 k-points, bands at 5 k-points): 2.2 min on 16 vCPUs (Intel Xeon).", "Our DFT code, r²SCAN single point, 2 runs (12 atoms): 7 s (36 k-points) and 8 s (150 k-points) on 4 vCPUs.", "Our DFT code, r²SCAN single point with band energies, 3 runs (12 atoms): from 8 s (36 k-points, bands at 20 k-points) to 20 s (36 k-points, bands at 109 k-points) on 4 vCPUs (Intel Xeon), summing to 38 s.", "Our DFT code, HSE06 single point with band energies (12 atoms, 20 k-points, bands at 5 k-points): 48 s on 16 vCPUs (AMD EPYC).", "Our DFT code, r²SCAN DFPT Γ-point phonons, permittivity and Born charges with their ground state (12 atoms, 36 k-points, further k-points of its own for the field's response): 50 s on 4 vCPUs (Intel Xeon 6975P-C).", "pydefect, finite-size charge corrections, 12 runs: 2 s each on 4 vCPUs, summing to 24 s.", "Its runs, timed or not, include those on the perfect crystal, and the semilocal search for the defect's structures."]}}